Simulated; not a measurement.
{"formula": "BaV6O11", "space_group": "Cmcm", "property": "the elastic constants, and the bulk, shear and Young's moduli", "method": {"name": "small strains, starting from the crystal as relaxed in r²SCAN+U (U = 1 eV on V)", "program": "our DFT code", "run_in": "r²SCAN+U", "as_run": ["Our DFT code strained the relaxed crystal, in r²SCAN+U."], "by_quantity": ["elastic constant C₁₁, elastic constant C₁₂, elastic constant C₁₃, elastic constant C₃₃, elastic constant C₄₄, elastic constant C₆₆: r²SCAN+U; in the listed cell's axes, as a mean over any domains of the calculated Cmcm structure"], "in_general": "The cell is strained slightly along each independent direction, its atoms are relaxed, and the elastic constants are read from the stresses, in the ground state's own method and magnetic order. The moduli are Hill's means for a dense polycrystal at 0 K. They say how a perfect crystal gives at first, and nothing of when it yields or breaks. Our DFT code, VASP or ABINIT gives the forces and stresses, and our own scripts fit the constants to them. Outside our DFT code they also relax the atoms, and they correct VASP's stress for its cutoff."}, "notes": ["Our DFT code strained the relaxed crystal, in r²SCAN+U."], "structure": {"cell": {"a": 5.801, "b": 10.159, "c": 13.315}, "sites": [["Ba", "4c", 0, 0.1692, 0.25], ["V", "4a", 0, 0, 0], ["V", "4c", 0, 0.834, 0.25], ["V", "8d", 0.25, 0.25, 0], ["V", "8f", 0, 0.4965, 0.6469], ["O", "4c", 0, 0.6529, 0.25], ["O", "8f", 0, 0.1716, 0.5847], ["O", "8f", 0, 0.3262, 0.0765], ["O", "8g", 0.2212, 0.4279, 0.25], ["O", "16h", 0.2429, 0.0885, 0.0783]], "relaxed_in": "r²SCAN+U (U = 1 eV on V)", "starting_structure": "a calculated one from the Materials Project"}, "values": {"bulk_modulus_in_GPa": 188, "shear_modulus_in_GPa": 82, "Young's_modulus_in_GPa": 215}, "notes_on_the_results": {"notes": ["Elastic constants in GPa (atoms relaxed under strains of about 1%, x along a and y in the plane of a and b): C₁₁ = 343, C₁₂ = 163, C₁₃ = 107, C₂₂ = 313, C₂₃ = 115, C₃₃ = 285, C₄₄ = 97.9, C₅₅ = 86.4, C₆₆ = 52.5.", "A polycrystal, by Hill's mean: bulk modulus 188 GPa, shear modulus 81.9 GPa, Young's modulus 215 GPa, Poisson's ratio 0.31."]}, "run_times": {"this_calculation": ["Our DFT code, r²SCAN+U relaxation in a fixed cell for the elastic constants, 5 runs (36 atoms, 324 k-points, spin-polarised): from 5.3 min (1 step) to 94 min (9 steps) on 16 vCPUs (AMD EPYC), summing to 2.7 h.", "Our DFT code, r²SCAN+U relaxation in a fixed cell for the elastic constants, 2 runs (36 atoms, 324 k-points, spin-polarised): 3.2 min (7 steps) and 5.4 min (8 steps) on one H100 GPU.", "Together these used 43 vCPU-hours and 8.6 min of an H100."]}}